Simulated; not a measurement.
{"step": "Ru(Cp)* → Ru* + (Cp)*", "abbreviations": {"Cp": "cyclopentadienyl, C5H5"}, "face": "Ru(10-15)", "about": "Part of a network of reactions for the thermal atomic layer deposition of Ru on itself. The slab was cut from the crystal at rev-vdW-DF2's lattice (a = 2.711, c = 4.276 Å), and is 7.2 Å thick, with its lowest 50% of atoms held. It has narrow (0001) terraces, between steps of both close-packed sorts. In rev-vdW-DF2's tests of this slab with Cl, CO and an adatom, a finer k-mesh than the energies' moved an energy of adsorption by up to 0.01 eV (0.6%), a wider cell (where the site was the same) by 0.01 eV (0.6%), and more held layers by 0.13 eV (7.0%), where the percentages are of those energies' mean size.", "method": "Plane-wave PAW DFT in our DFT code. rev-vdW-DF2 made the structures and vibrations, from starts that learned potentials proposed, and r²SCAN+rVV10, optB88-vdW and RPBE are single points on those structures. optB88-vdW is close kin to rev-vdW-DF2, so their agreement shows little, and RPBE has no dispersion, so it binds large fragments too weakly. A star marks what is adsorbed. Each fragment is alone in its cell on a clean face, where a film that grows is crowded and rough. Energies are electronic, with no zero-point energy unless they say so. The slab is Ru80, with its lowest 40 atoms held, in a cell of 1.35 nm² by 22.5 Å, with a dipole correction. Its k-mesh is 2×2 shifted for structures and 3×3 for energies, which are extrapolated from a Gaussian smearing of 0.2 eV. Each energy had a search for lower electronic states. rev-vdW-DF2's also tested for a magnet, and the other methods have spin only where it found one. Wavenumbers are with the slab held still, so by the reduced mass the stretch of a bond to one of its atoms is too low, by up to about half where that atom is much the lighter. Reactants and products are each at their lowest found, and apart, from runs that aren't among those timed here. Atoms count as bonded within 1.22 times the sum of their covalent radii plus 0.1 Å, and hollows of different stacking aren't told apart.", "search": "The learned potential PET-MAD began 32 scans, and refined the lowest, which it also tried at 24 other places. Another learned potential climbed from 32 copies of the lowest tops. DFT tried 3 of the lowest paths, and a lower one may exist. Moves between sites and conformers are taken to be faster than the step. One calculator jumped between all these structures, which is the likely cause of any warning on its trajectory's energy.", "known_errors": ["Against 15 barriers of small molecules on Ru, Rh, Ir and NiAl, derived from measurements (three are those of functionals that match molecular beams, one of them RPBE), the mean absolute error was 0.41 eV (46% of the mean size) in rev-vdW-DF2, 0.50 (55%) in r²SCAN+rVV10, 0.35 (39%) in optB88-vdW and 0.16 (18%) in RPBE. On average rev-vdW-DF2 put the 7 from the gas 0.56 eV (77%) too low, the 5 splittings on the surface 0.29 eV (31%) too low and the 3 recombinations 0.28 eV (22%) too high. In rev-vdW-DF2, 29 differences between them of over 0.2 eV (0.87 on average) were 58% off, and 86% had the right sign. So rev-vdW-DF2 missed our pass mark (0.2 eV and 25%, with differences under 50% off and 85% right in sign). RPBE met it. Trends between faces are barely tested. No measured case had a halogen, a precursor or a large ligand, or was on Mo or a silicide.", "In all 26 whole reactions that were checked against tabulated enthalpies (of metal halides, carbonyls and RuO₄), all four methods put the way from the gaseous precursor to the film too far uphill, by a mean 1.6 to 1.9 eV a molecule (47% to 57% of the mean size). Their spread doesn't show this error, and how it's shared among the steps is unknown.", "A random 162 steps were searched again on PET-MAD alone, about three times as hard and from another seed. In rev-vdW-DF2 its top was over 0.1 eV lower (about 14% of a typical barrier) in 24, and that much higher in 11. Only 10 of the lower ones were converged saddles that lead to the products, and those were at most 0.5 eV lower.", "As a test of the program alone, VASP made r²SCAN+rVV10 single points on the same structures for 1099 steps of smaller fragments without spin. Its barriers differed from our DFT code's by a mean 0.004 eV (0.6% of their mean size), and by at most 0.03."], "outcome": "The top is a saddle that was converged on DFT's forces, with a negative curvature along its mode. DFT relaxations from its two sides gave the structures before and after it. Those could stop at 0.05 eV/Å, so either may be a shelf and no true minimum.", "top_above_the_reactants_eV": {"rev-vdW-DF2": 1.04, "r²SCAN+rVV10": 1.13, "optB88-vdW": 1.05, "RPBE": 1.31, "range": "0.27 eV, 24% of their mean size (0.09 eV without RPBE)"}, "reaction_energy_eV": {"rev-vdW-DF2": 0.29, "r²SCAN+rVV10": 0.33, "optB88-vdW": 0.31, "RPBE": 0.4, "range": "0.11 eV, 33% of their mean size (0.04 eV without RPBE)", "signs": "agree"}, "rates": {"about": "By transition-state theory, at kT/h over the highest in free energy of the top and the two sides, with no tunnelling, diffusion or count of equivalent paths. Where two fragments meet, a constant is per site, and is to be multiplied by both coverages. The adsorbate's atoms vibrate harmonically on a rigid slab, with imaginary modes and those under 50 cm⁻¹ raised to that, which understates the entropy of what is loosely bound.", "°C": [200, 300, 400], "forward": {"rev-vdW-DF2_zero_point_change_to_the_top_eV": -0.07, "rev-vdW-DF2_prefactor_over_the_top_at_300_°C_per_s": "1.1e+13", "log10_rate_constant_per_s": {"rev-vdW-DF2": [2.7, 4.6, 5.9], "r²SCAN+rVV10": [1.7, 3.7, 5.1], "optB88-vdW": [2.6, 4.4, 5.8], "RPBE": [-0.2, 2.2, 3.8], "range": [2.9, 2.4, 2.1], "range_without_RPBE": [1.0, 0.9, 0.8]}}, "backward": {"rev-vdW-DF2_zero_point_change_to_the_top_eV": -0.06, "rev-vdW-DF2_prefactor_over_the_top_at_300_°C_per_s": "6.6e+12", "log10_rate_constant_per_s": {"rev-vdW-DF2": [5.5, 6.8, 7.7], "r²SCAN+rVV10": [4.8, 6.3, 7.3], "optB88-vdW": [5.5, 6.8, 7.8], "RPBE": [3.8, 5.4, 6.5], "range": [1.7, 1.4, 1.3], "range_without_RPBE": [0.7, 0.5, 0.5]}}}, "in_rev-vdW-DF2": {"apart": {"Ru(Cp)*": "Ru to 5 Ru; C to 1 Ru (×4)", "Ru*": "Ru to 5 Ru", "(Cp)*": "C to 1 Ru (×4); C to 2 Ru"}, "along_the_path": {"before": {"eV_against_the_top_on_the_structures_mesh": -1.01, "parting_Ru1–C8_Å": 2.11, "bonded": "Ru to 5 Ru; C to 1 Ru (×4)"}, "top": {"eV_against_the_top_on_the_structures_mesh": 0.0, "parting_Ru1–C8_Å": 2.99, "bonded": "Ru to 5 Ru; C to 1 Ru (×5)"}, "after": {"eV_against_the_top_on_the_structures_mesh": -0.14, "parting_Ru1–C8_Å": 3.29, "bonded": "Ru to 5 Ru; C to 1 Ru (×5)"}}, "at_the_top": {"bonds_to_the_slab_Å": {"Ru1–Ru(s)": [2.46, 2.49, 2.51, 2.62, 2.69], "C2–Ru(s)": [2.42], "C4–Ru(s)": [2.21], "C6–Ru(s)": [2.4], "C8–Ru(s)": [2.28], "C10–Ru(s)": [2.21]}, "own_bonds_Å": {"C2–C4": 1.45, "C4–C6": 1.45, "C6–C8": 1.47, "C2–C10": 1.45, "C8–C10": 1.45}, "bader_charge_e": -0.41, "bader_charges_e": {"Ru1": -0.03, "C2": -0.12, "C4": -0.12, "C6": -0.14, "C8": -0.14, "C10": -0.12}, "work_function_eV": {"clean": 4.87, "with_it": 4.31}, "d_band_centre_of_the_bonded_atoms_when_clean_eV": -1.47, "largest_move_of_a_slab_atom_Å": 0.18, "wavenumbers_cm-1": "98i 57 103 124 135 188 233 246 314 547 552 629 661 728 739 748 829 845 915 928 983 1007 1009 1198 1255 1275 1321 1324 3020 3032 3036 3056 3064", "structure_Å": "Ru1 0.00 0.00 0.53; C2 4.28 2.24 1.37; H3 4.93 3.10 1.57; C4 4.78 0.88 1.28; H5 5.83 0.62 1.44; C6 3.70 -0.03 1.60; H7 3.88 -1.03 2.02; C8 2.52 0.78 1.94; H9 1.72 0.43 2.59; C10 2.90 2.18 1.81; H11 2.39 3.00 2.32; Ru(s) 0.18 -1.40 -1.48; Ru(s) -0.15 1.44 -1.49; Ru(s) -2.20 -0.22 -0.65; Ru(s) 2.37 -1.08 -0.10; Ru(s) 1.96 1.62 -0.10; Ru(s) 4.09 3.18 -0.85; Ru(s) 4.38 0.50 -0.86"}}, "notes_on_the_results": {"doubts": ["Ru(Cp)* has a ring that lies on the slab, and holds its Ru by only one carbon, so it's well on the way to splitting."]}, "run_times": ["a search for a fragment's poses with the learned potential PET-MAD (91 atoms): 684 s on 16 vCPUs (AMD EPYC).", "a search for a step's saddles with the learned potential PET-MAD (91 atoms): 2,233 s on 16 vCPUs (Intel Xeon).", "rev-vdW-DF2 search for a saddle and its ends in our DFT code, with the learned potential PET-MAD choosing the steps, 3 runs (91 atoms): 498 to 1,204 s each on 16 vCPUs (AMD EPYC).", "rev-vdW-DF2 relaxation of a slab in our DFT code (80 atoms): 45 s on 16 vCPUs (AMD EPYC).", "rev-vdW-DF2 single point on a slab in our DFT code, with a search for lower electronic states, 3 runs (80 to 91 atoms): 29 to 430 s each on 16 vCPUs (AMD EPYC).", "r²SCAN+rVV10 single point on a slab in our DFT code, with a search for lower electronic states, 2 runs (80 to 91 atoms): 156 to 302 s each on 16 vCPUs (AMD EPYC, Intel Xeon).", "optB88-vdW single point on a slab in our DFT code, with a search for lower electronic states, 2 runs (80 to 91 atoms): 54 to 177 s each on 16 vCPUs (AMD EPYC, Intel Xeon).", "RPBE single point on a slab in our DFT code, with a search for lower electronic states, 2 runs (80 to 91 atoms): 37 to 155 s each on 16 vCPUs (AMD EPYC, Intel Xeon).", "searches for saddles and their ends with a learned potential, and not DFT (91 atoms): 37 s on one shared H100.", "rev-vdW-DF2 force constants of an adsorbate by finite differences in our DFT code, 2 runs (91 atoms): 1,098 to 1,458 s each on 16 vCPUs (AMD EPYC, Intel Xeon)."]}